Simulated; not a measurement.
{"formula": "CsLaHgS3", "space_group": "Cmcm", "property": "refractive index and optical absorption", "method": {"name": "r²SCAN+rVV10 by independent particles, moved to HSE06's gap, without excitons, local fields, phonons or spin–orbit coupling", "program": "dft", "known_error": "In our tests on 54 crystals with direct gaps over 1.2 eV, it missed the refractive index measured below the gap by 3% on average, while Abbe numbers were about a quarter too high, and absorption near the edge was often only half the measured."}, "notes": ["If p, d or f levels of Hg form a band edge, spin–orbit coupling mixes them, which can shrink the spread between polarisations. r²SCAN+rVV10 misplaces the f levels of La, so the transitions from or to them are unreliable.", "The onsets share the error of HSE06's gap. In our tests on 150 semiconductors to which it gave 1 to 4 eV, HSE06 missed the measured gap by 0.3 eV on average, and was up to about 1 eV too narrow in ionic ones.", "The remaining notes are on the crystal's structure and ground state.", "The gap in r²SCAN+rVV10 is typically 20 to 30% too narrow, by our tests."], "structure": {"cell": {"a": 4.309, "b": 15.192, "c": 11.081}, "sites": [["Cs", "4c", 0, 0.2625, 0.25], ["La", "4a", 0, 0, 0], ["Hg", "4c", 0, 0.5502, 0.25], ["S", "4c", 0, 0.9437, 0.25], ["S", "8f", 0, 0.3762, 0.5503]], "relaxed_in": "r²SCAN+rVV10", "starting_structure": "a calculated one from the Open Quantum Materials Database"}, "values": {"refractive_index_at_long_wavelengths": 2.26, "electronic_permittivity": 5.09, "refractive_index_at_589_nm": 2.38, "refractive_index_at_589_nm_by_polarisation": {"along a": 2.4, "along b": 2.28, "along c": 2.47}, "birefringence_at_long_wavelengths": 0.159, "birefringence_at_589_nm": 0.187, "abbe_number": 12, "onset_of_direct_absorption_at_1_per_μm_eV": 3.01, "onset_above_band_gap_eV": 0.06, "onset_of_direct_absorption_at_10_per_μm_eV": 3.74, "direct_absorption_at_589_nm_per_μm": 0, "efficiency_of_an_ideal_solar_cell_0.5_μm_thick_by_direct_absorption_percent": 4.4}, "ground_state": {"method": "r²SCAN+rVV10", "program": "dft", "energy_above_hull_meV_per_atom": 4, "magnetic_order": "none"}, "notes_on_the_results": {"notes": ["Every transition is moved up by 0.64 eV, which makes the least direct gap 2.96 eV, as in HSE06. That is also its band gap.", "The transition across r²SCAN+rVV10's least direct gap, at Γ, is allowed: its Kane energy 2|p|²/m is 1.13 eV, as a mean over polarisations (0.00 along a, 3.4 along b and 0.00 along c). Another strong transition lies only 0.07 eV higher, and isn't counted.", "Some polarisation reaches 1 per μm at 2.98 eV, and at 3.11 eV all of them do, a spread of 0.13 eV. By axis, it is first reached at 3.01 eV along a, 2.98 eV along b and 3.11 eV along c.", "Up to 10 eV, the mean ε₂, smoothed by 0.1 eV, has peaks of 6.6 at 4.6 eV, 8.4 at 5.7 eV and 5.8 at 7.5 eV.", "Sunlight (AM1.5G) offers 2.1 mA/cm² above the band gap of 2.96 eV, of which a film 500 nm thick on a mirror, with no reflection at its front, absorbs 1.8. With only the radiative loss of a perfect absorber with that gap, a film's efficiency would be 4.4%."]}, "run_times": {"this_property": ["HSE06 single point with band energies (12 atoms, 24 k-points, bands at 5 k-points): 21 s on 16 vCPUs (Intel Xeon).", "r²SCAN+rVV10 single point with independent-particle optics (12 atoms, 81 k-points, 146 bands, k·p interpolation between the k-points): 2.3 min on 4 vCPUs (Intel Xeon).", "r²SCAN+rVV10 single point with independent-particle optics (12 atoms, 81 k-points, 1 k-point for the optics, 47 empty bands): 58 s on 4 vCPUs (Intel Xeon).", "Together these used 19 vCPU-minutes."]}}